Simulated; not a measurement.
{"formula": "HoAl3", "space_group": "R-3m", "property": "optical response and colour of a metal", "method": {"name": "r²SCAN", "program": "our DFT code", "known_error": "In our tests on 21 metals, its reflectance near 633 nm missed the measured one by 4 percentage points in the median, but by 19 to 28 in copper, TiN and AuAl₂, and in an earlier test by 38 in VN."}, "notes": ["The spectrum is that of independent particles, without local fields or spin–orbit coupling. The free electrons' damping isn't calculated, but taken as 0.1 eV. The transitions between bands are smeared by 0.1 eV, and their lifetimes, which would smooth peaks and dips, are left out.", "A reflectance is a flat surface's at normal incidence, and the colour is that of its mirror reflection in daylight. They and ε are means over polarisations. The film is free-standing and has that mean ε, and the sunlight is AM1.5G. The sphere is far smaller than the wavelength, and a value for a range is a mean over photon energy.", "The 4f electrons of Ho are held in the core, so every transition from or to them is missing.", "The lowest plasmon is taken as the first energy at which ε₁ rises through zero with an ε₂ under 2, or under 5 if that zero is sharp. The strongest peak of energy loss can lie far higher. Over 8 eV ε₁ often grazes zero, so the plasmon can be many eV wide, and another zero could have counted. Its energy hasn't been tested against measurement.", "The remaining notes are on the crystal's structure and ground state.", "Ho is calculated as trivalent, with its 4f electrons held in the core, so their moment and levels are left out. Its PAW file is pslibrary's, regenerated with an added f projector that was set by agreement with VASP."], "values": {"unscreened_plasma_energy_of_free_electrons_eV": 4.01, "least_unscreened_plasma_energy_over_polarisations_eV": 3.91, "polarisation_of_plasmon_and_onset": "none, as they are those of the mean ε", "lowest_plasmon_eV": 15.14, "interband_onset_eV": null, "reflectance_percent": {"450 nm": 61, "550 nm": 61, "633 nm": 62, "650 nm": 61}, "permittivity_at_633_nm": {"ε1": -0.27, "ε2": 33}, "interband_ε2": {"0.5 eV": 69, "0.75 eV": 47, "1 eV": 39, "1.25 eV": 32, "1.5 eV": 32, "2 eV": 32, "3 eV": 22, "5 eV": 7.7}, "plasmonic_quality_−ε1/ε2_at_633_nm": 0.01, "colour_CIELAB": {"L*": 82, "a*": 1, "b*": 0, "C*": 1}, "sunlight_absorbed_by_an_opaque_piece_percent": 38, "daylight_through_a_10_nm_film_percent": 15, "width_of_hyperbolic_range_eV": 0.0, "absorption_of_a_small_sphere_in_water_um2_per_um3": {"400 to 700 nm": 10, "700 to 1350 nm": 4.0}, "mean_interband_ε2_from_800_to_2500_nm": 41}, "structure": {"cell": {"a": 6.052, "c": 35.683}, "sites": [["Ho", "3a", 0, 0, 0], ["Ho", "6c", 0, 0, 0.131], ["Ho", "6c", 0, 0, 0.4001], ["Al", "9e", 0.5, 0, 0], ["Al", "18h", 0.1495, 0.8505, 0.7328], ["Al", "18h", 0.1638, 0.8362, 0.1998]], "relaxed_in": "r²SCAN", "starting_structure": "a calculated one from the Materials Project"}, "ground_state": {"method": "r²SCAN", "program": "our DFT code", "energy_above_hull_meV_per_atom": 0, "magnetic_order_without_4f_moments": "none"}, "notes_on_the_results": {"notes": ["The free electrons' plasma energy is 4.01 eV (3.9 across c and 4.2 along c). The mean ε₁ first rises through zero at 1.20 eV, but with an ε₂ of 34 that is too damped to count as a plasmon. The lowest zero that is sharp, or has little loss, is the plasmon at 15.14 eV.", "The mean ε₂ of the transitions between bands is already over 1 at 0.3 eV, the lowest energy that is looked at, so no onset is given. A clear window, in which it stays under 1 just above the plasmon, is looked for only where the plasmon lies under 5 eV.", "At 633 nm, by axis, ε is 0.57 + 34i across c and −1.9 + 30i along c.", "The absorption of a small sphere of it in water has no strong, clear peak between 0.5 and 5 eV, but rises to 62 μm² per μm³ by 5 eV. The sphere's plasmon needs ε₁ near −3.5 and a small ε₂.", "From 1.02 eV to 1.29 eV, ε₁ is negative for one polarisation and positive for another, and that is the widest of several such stretches. But to count as hyperbolic it has to be larger in size than ε₂ in both, and no such range is 0.05 eV wide. Within that stretch it comes nearest at 1.25 eV, where ε is 2.6 + 35i across c and −2.0 + 29i along c."]}, "run_times": {"this_property": ["Our DFT code, r²SCAN single point with independent-particle optics (20 atoms, 196 k-points, 187 bands, k·p interpolation between the k-points): 50 s on 16 vCPUs (AMD EPYC)."]}}